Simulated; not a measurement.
{"formula": "MnNi14Ge", "space_group": "P4/mmm", "property": "orbital make-up of the electronic states", "method": {"name": "r²SCAN, with Löwdin's projections of the states", "program": "our DFT code", "known_error": "In our tests on 61 crystals, our DFT code and VASP agreed within 0.05 eV on a centre and 1 point on a share nine times in ten, but another choice of orbitals often changes a share by 10 to 60% of itself, and typically moves a centre by 0.1 eV, or by 0.3 for an early metal's d and 0.7 for a metal's p."}, "notes": ["Our DFT code projects the states on free atoms' orbitals, made orthogonal by Löwdin's method, and our own script averages over energy, so counts and shares are approximate.", "A shell's centre is the mean energy of the middle 80% of its filled states, over all its element's atoms, and its marks are the means around their 10% and 90% points. Its count includes its share of the bonds, so a formally empty shell has one too.", "Energies are from the Fermi level, and states are counted down to −12 eV, or −17 for Ge 4s and Ge 4p. A shell may have gaps between its marks, so its centre is a mean and needn't be a level. Weight in a distant band can pull a mark far out, and the centre too.", "Densities of states are of both spins, and are converged to about 5%, except beside narrow peaks and in dips. Those at the Fermi level are averaged over about 0.1 eV, so beside a steep edge they take in its tail.", "The rest of the states lies in shells that aren't named, such as most elements' outer s, or in no orbital, as between the atoms. Most metals' empty p shells aren't projected on, so their neighbours' counts and shares take in part of that weight.", "The remaining notes are on the crystal's structure and ground state.", "r²SCAN can give a metal moments that are too large, or that the real one lacks, and can choose the wrong order."], "values": {"filled_shells": {"Mn 3d": {"electrons_per_atom": 5.7, "centre_eV": -2.76, "lower_mark_eV": -4.8, "upper_mark_eV": -0.9}, "Ni 3d": {"electrons_per_atom": 8.8, "centre_eV": -2.28, "lower_mark_eV": -4.2, "upper_mark_eV": -0.8}, "Ge 4s": {"electrons_per_atom": 1.5, "centre_eV": -10.13, "lower_mark_eV": -11.4, "upper_mark_eV": -4.1}, "Ge 4p": {"electrons_per_atom": 3.2, "centre_eV": -5.05, "lower_mark_eV": -7.3, "upper_mark_eV": -1.9}}, "states_at_the_fermi_level_per_eV_per_atom": 1.16, "mean_states_per_eV_per_atom_in_ranges_from_the_fermi_level": {"−1.5 to 0 eV": 1.72, "−0.3 to 0 eV": 0.97, "0 to 0.3 eV": 1.14, "0 to 1.5 eV": 0.58}, "shares_at_the_fermi_level_percent": {"Ni 3d": 90, "Mn 3d": 2, "Ge 4p": 1, "the rest": 7}, "states_at_the_fermi_level_per_eV_per_atom_of_its_element": {"Mn 3d": 0.32, "Ni 3d": 1.18, "Ge 4s": 0.059, "Ge 4p": 0.27}}, "structure": {"cell": {"a": 4.967, "c": 7.033}, "sites": [["Mn", "1a", 0, 0, 0], ["Ni", "1b", 0, 0, 0.5], ["Ni", "1d", 0.5, 0.5, 0.5], ["Ni", "2e", 0, 0.5, 0.5], ["Ni", "2f", 0, 0.5, 0], ["Ni", "8r", 0.2506, 0.2506, 0.2555], ["Ge", "1c", 0.5, 0.5, 0]], "relaxed_in": "r²SCAN", "starting_structure": "a calculated one from the Alexandria database"}, "ground_state": {"method": "r²SCAN", "program": "our DFT code", "energy_above_hull_meV_per_atom": 31, "magnetic_order": "ferromagnetic"}, "notes_on_the_results": {"notes": ["Within 1.5 eV of the Fermi level the density of states, per eV and atom and averaged over about 0.1 eV, is highest (3.12) at −1.05 eV. Within 1.5 eV of the Fermi level it is lowest (0.32) at +0.95 eV."]}, "run_times": {"this_property": ["Our DFT code, r²SCAN single point with density of states (16 atoms, 245 k-points, 1,690-point k-mesh for the density of states, spin-polarised): 60 s on 16 vCPUs (AMD EPYC)."]}}